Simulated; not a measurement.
{"formula": "BaCa4Zn2", "space_group": "Cmmm", "property": "relaxed structure and formation energy", "method": {"name": "r²SCAN", "program": "dft", "known_error": "On alloys and other crystals with few anions or none in our tests, it missed measured formation enthalpies by 0.05 eV per atom and volumes by 1.5% on average. Its competing phases and elements may have used any of our builds. Put on one zero, their energies agreed within 0.13 meV per atom in nine of ten, but about one magnetic run in fifty ended in another state."}, "notes": ["A learned potential took the relaxation's first steps, and DFT finished it. No distortion of lower symmetry was looked for, except any that an order of spins or orbitals brings, so the crystal may be unstable against one.", "The hull is built from a list of measured and predicted phases of these elements, in the same method. Most of those were relaxed by a learned potential and then loosely by DFT, which in a few left the potential's cell as it was.", "The states at the Fermi level are averaged over about 0.1 eV.", "A label such as Ca1 counts that element's sites, in the structure's order.", "The formation energy is relative to bcc Ba, fcc Ca and hcp Zn.", "Our list of phases has no other structure of this formula, so none was compared."], "values": {"formation_energy_eV_per_atom": -0.065, "energy_above_hull_meV_per_atom": 81, "cohesive_energy_eV_per_atom": 1.97, "band_gap_eV": 0.0, "states_at_fermi_level_per_eV_per_atom": 0.93, "unenhanced_sommerfeld_coefficient_mJ_per_K2_per_mol_of_atoms": 2.19, "density_g_per_cm3": 2.84, "volume_Å3_per_atom": 35.83, "magnetic_order": "none", "dimensions_of_bonding": 3, "is_polar": false, "nearest_neighbours_Å": {"Zn–Zn": 2.43, "Ca–Zn": 3.19, "Ba–Zn": 3.93}, "neighbours": {"Ba": "8 Zn at 3.93 Å and 8 Ca (4 at 4.01 and 4 at 4.02 Å)", "Ca1": "2 Zn at 3.20 Å (111° apart), 8 Ca (4 at 3.73, 2 at 3.94 and 2 at 3.96 Å) and 2 Ba at 4.02 Å [cuboctahedron]", "Ca2": "2 Zn at 3.19 Å (112° apart), 8 Ca (4 at 3.73, 2 at 3.96 and 2 at 3.97 Å) and 2 Ba at 4.01 Å [cuboctahedron]", "Zn": "1 Zn at 2.43 Å, 4 Ca (2 at 3.19 and 2 at 3.20 Å) and 4 Ba at 3.93 Å"}, "lowest_mixture_of_other_formulas": [{"formula": "Ca2Zn", "space_group": "I4/mmm", "share_of_atoms": 0.857, "formation_energy_eV_per_atom": -0.171, "structure_is_by_analogy": true}, {"formula": "Ba", "share_of_atoms": 0.143}], "energy_above_that_mixture_meV_per_atom": 81}, "structure": {"cell": {"a": 5.281, "b": 17.987, "c": 5.281}, "sites": [["Ba", "2a", 0, 0, 0], ["Ca", "4i", 0, 0.3314, 0], ["Ca", "4j", 0, 0.1676, 0.5], ["Zn", "4j", 0, 0.4324, 0.5]], "relaxed_in": "r²SCAN", "before_relaxation": {"source": "a calculated one from the Alexandria database", "space_group": "Cmmm", "cell": {"a": 5.246, "b": 18.258, "c": 5.262}, "sites": [["Ba", "2a", 0, 0, 0], ["Ca", "4i", 0, 0.3298, 0], ["Ca", "4j", 0, 0.1696, 0.5], ["Zn", "4j", 0, 0.431, 0.5]]}}, "notes_on_the_results": {"notes": ["No moments survive from a start with parallel spins."]}, "run_times": {"relaxation_and_ground_state": ["The learned potential PET-MAD, first guess at the structure, which DFT may not use (7 atoms): 28 s on 4 vCPUs (Intel Xeon).", "r²SCAN single point, 3 runs (7 atoms): from 11 s (189 k-points, light settings) to 29 s (48 k-points, spin-polarised) on 4 vCPUs (Intel Xeon), summing to 61 s.", "r²SCAN relaxation, 2 runs (7 atoms): 10 s (400 k-points, 5 steps) and 12 s (144 k-points, 6 steps) on 16 vCPUs (AMD EPYC).", "r²SCAN single point with band energies (7 atoms, 192 k-points, bands at 186 k-points): 8 s on 16 vCPUs (AMD EPYC).", "Together these used 14 vCPU-minutes."]}}